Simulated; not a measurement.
{"material": "amorphous SiO₂/largely crystalline HfO₂ with an oxide layer of 75% Tb and 25% Ca", "family": "dipole layers between amorphous silica and largely crystalline hafnia", "design": {"dopant": "Tb", "codopant": "Ca", "share": 25}, "added_cations_1e14_per_cm2": {"Ca": 1.81, "Tb": 5.44}, "method": "Learned potentials made this structure. NEP89 quenched the two films, and PET-MAD relaxed them, and then, with every mass set to 25 u, melted the middle of the stack at 5000 K, held it at 3200 K for 4.5 ps, cooled it to 1400 K in 9 ps and then to 100 K, and relaxed it. r²SCAN in our DFT code at 500 eV (PAW, Γ point, dipole correction) then relaxed it for up to 12 steps, towards 0.12 eV/Å. Atoms tagged 0 stayed where the potentials put them, and those tagged 2 moved as one body. The undoped stacks' and crystalline oxides' values were calculated beforehand in our DFT code, with the same PAW files. A threshold shift is the vacuum step of a blank, which is the same stack with a layer of HfO₂, less this stack's. The learned potential is poor for open 4f shells, so it melted Y in place of Tb, and only the DFT relaxation tells the two apart. There Tb is trivalent, with its 4f electrons held in the core, so their levels are left out of the gap.", "check_against_measurements": "This method missed its check: for six elements, differences between mean shifts were 0.32 V off, where 0.25 was allowed and predicting no change gives 0.44. That supports a large change's direction, and not its size. The other quantities are unchecked. No measured shift was compared for Ca. No measured shift was compared for Tb.", "limits": "There is no silicon channel, gate metal or fixed charge, and the layer was put at the interface by hand. The potentials have no explicit long-range electrostatics. PET-MAD's energies favour large dipoles more than r²SCAN's do, so it probably exaggerates differences between layers. The slab's free faces can set its gap. The melt's height is fixed by an assumed volume for each oxide, which the added thickness mostly repeats.", "note": "This is one small glass. Its step scatters from glass to glass by 0.6 to 1.2 V, depending on the layer, so only the mean of many is a prediction. A state's shares are as our DFT code divides it among the atoms, and another division would give other shares.", "caution": "Some of these results are doubtful; see the notes after them.", "zero_of_the_shifts": "The blank only adds HfO₂ to HfO₂, which should shift nothing, yet its vacuum step lies 0.26 ± 0.05 V from that of the stack with no layer, for an unknown cause. So the zero of these shifts is unsure by about that much, and those from the blank were mostly more negative than the measured ones.", "threshold_shift_of_all_cells_V": {"mean": -0.544, "standard_error": 0.074, "cells": 127, "mean_from_the_stack_with_no_layer": -0.282}, "r2SCAN": {"vacuum_step_hafnia_less_silica_eV": -1.452, "slab_gap_eV": 3.675, "highest_filled_state_shares": {"O": 0.95, "Si": 0.02, "Hf": 0.01, "Tb": 0.01, "Ca": 0.0}, "lowest_empty_state_shares": {"O": 0.43, "Si": 0.0, "Hf": 0.56, "Tb": 0.02, "Ca": 0.0}, "threshold_shift_V": 0.101, "largest_force_left_eV_per_angstrom": 0.109, "dopants": {"Ca": {"effective_coordination_number": 4.37, "oxygen_bond_angstrom": 2.328, "share_of_its_oxygens_on_Si": 0.5, "share_of_its_oxygens_on_Hf": 0.5}, "Tb": {"effective_coordination_number": 5.33, "oxygen_bond_angstrom": 2.274, "share_of_its_oxygens_on_Si": 0.34, "share_of_its_oxygens_on_Hf": 0.69}}, "Si_O_Si_bridges": 43, "oxygens_on_one_Si": 10, "O_O_bonds": 0}, "structure_from_the_learned_potentials": {"cell_angstrom": [10.5, 10.5, 29.0], "elements": "O O O O Si O O Si O Si O Si O O O O O Si Si O O Si Si Si O Si O O O Si O O O Si Si O O O Si O Si O O Si O Si O O Si O O O O O Si O O O O O O Si O Si Si O O O Si O O Si O O Hf O O O O O Hf O Hf Hf O O O Hf Hf O Hf Hf O O Hf Hf O O O O O O O O O Hf O O Hf Hf O O O O O O O Hf O O O Hf Hf Hf O Hf Hf O O O Hf O O O Hf O O O Hf O Hf O Hf O Tb O O O O O Ca Tb O Tb Tb Tb O O Tb Ca O O O", "tags": "1110101011001110101010100111111101010000011100000000000110011100111100011122121222121121222221111111221212212122121121211121112222122112211121221111111111111111111", "positions_angstrom": [[2.483, 5.251, 11.771], [8.124, 8.529, 9.75], [9.601, 2.26, 12.332], [5.884, 2.443, 5.69], [9.69, 1.513, 10.877], [0.564, 1.267, 5.604], [7.13, 1.212, 12.615], [8.22, 1.629, 8.49], [8.689, 6.068, 9.721], [2.904, 5.948, 10.419], [4.979, 0.571, 7.455], [3.121, 4.092, 7.872], [5.878, 7.267, 14.033], [0.347, 9.183, 9.681], [9.723, 7.768, 11.555], [8.508, 2.124, 5.45], [6.359, 9.232, 12.265], [9.2, 8.319, 6.067], [1.592, 8.327, 9.171], [8.0, 7.351, 5.461], [5.839, 0.581, 10.251], [5.835, 0.018, 8.708], [7.027, 7.908, 13.071], [1.862, 1.843, 8.967], [3.276, 1.653, 5.821], [4.304, 8.005, 9.168], [8.475, 2.1, 9.988], [3.243, 4.83, 9.282], [9.727, 5.364, 12.231], [1.838, 9.587, 13.782], [9.072, 1.228, 14.716], [1.655, 6.852, 9.837], [7.012, 6.582, 7.738], [8.848, 6.368, 11.335], [3.934, 6.487, 6.359], [3.048, 9.011, 9.432], [9.583, 1.3, 7.686], [5.411, 6.386, 5.665], [4.66, 1.943, 6.639], [0.157, 7.94, 5.418], [6.974, 6.236, 6.136], [9.334, 10.466, 11.174], [2.974, 1.479, 10.143], [8.314, 1.955, 13.474], [1.915, 0.639, 7.875], [9.534, 1.0, 6.083], [1.792, 3.168, 8.004], [2.84, 7.321, 5.5], [8.152, 7.243, 8.698], [7.395, 0.229, 8.302], [2.162, 9.77, 5.614], [4.149, 7.168, 7.801], [7.429, 4.682, 5.818], [3.195, 5.057, 6.584], [1.643, 8.293, 5.997], [4.522, 0.77, 12.353], [4.243, 6.935, 10.395], [9.048, 9.944, 5.816], [7.467, 2.858, 7.731], [7.379, 6.707, 11.964], [7.803, 3.344, 14.106], [6.02, 0.269, 11.857], [4.41, 3.12, 7.728], [1.981, 0.748, 6.23], [2.969, 1.074, 11.773], [0.553, 1.918, 10.062], [5.582, 8.932, 8.904], [2.485, 2.297, 12.68], [7.337, 3.072, 6.123], [9.196, 7.953, 7.67], [1.437, 8.235, 7.594], [9.492, 8.998, 10.533], [3.626, 3.438, 19.87], [0.308, 8.736, 19.963], [2.154, 0.719, 23.155], [0.401, 7.118, 23.579], [4.438, 6.098, 19.354], [2.157, 9.966, 21.57], [7.418, 8.565, 19.982], [5.655, 9.973, 21.567], [9.153, 0.72, 23.152], [5.654, 7.446, 21.768], [8.979, 2.321, 19.006], [5.654, 0.723, 23.151], [6.346, 4.722, 16.865], [5.744, 1.999, 18.146], [5.654, 2.196, 21.761], [10.232, 0.458, 16.3], [7.405, 8.56, 22.051], [7.405, 4.678, 23.524], [5.654, 5.972, 23.156], [0.406, 3.306, 22.053], [3.905, 4.677, 23.527], [2.844, 0.769, 18.896], [2.389, 4.883, 15.824], [1.667, 2.394, 18.619], [3.987, 8.886, 19.968], [0.896, 9.334, 17.459], [2.069, 10.289, 12.256], [7.811, 0.747, 19.428], [0.404, 4.676, 23.524], [9.155, 7.441, 21.758], [9.075, 4.452, 17.947], [7.407, 7.12, 23.578], [8.633, 5.793, 15.471], [7.405, 3.31, 22.05], [2.154, 7.438, 21.764], [8.645, 9.871, 17.222], [3.903, 8.558, 22.054], [9.026, 9.622, 19.233], [7.404, 9.928, 23.526], [0.403, 9.925, 23.521], [7.628, 3.538, 19.969], [2.154, 2.189, 21.763], [2.381, 7.451, 18.609], [3.712, 6.294, 15.586], [3.902, 7.118, 23.582], [5.696, 7.806, 19.137], [9.155, 2.192, 21.763], [0.834, 6.437, 16.096], [0.528, 5.968, 19.453], [9.051, 5.502, 19.599], [3.904, 3.309, 22.052], [2.567, 5.456, 19.547], [5.715, 0.096, 15.638], [2.084, 9.41, 19.273], [2.154, 5.969, 23.156], [5.654, 4.724, 21.569], [3.903, 1.869, 23.579], [3.905, 9.927, 23.528], [0.559, 7.333, 17.754], [7.403, 1.87, 23.576], [9.152, 9.969, 21.568], [2.243, 4.344, 17.855], [6.814, 0.564, 17.162], [9.155, 4.718, 21.566], [0.404, 1.867, 23.582], [6.06, 7.555, 17.161], [7.567, 6.238, 17.055], [7.085, 6.06, 19.182], [9.154, 5.972, 23.15], [8.522, 1.973, 17.093], [0.405, 8.555, 22.05], [2.156, 4.718, 21.571], [4.701, 8.328, 15.456], [3.708, 3.557, 15.214], [0.757, 4.334, 14.586], [8.354, 8.229, 13.905], [5.732, 9.776, 18.326], [0.775, 2.172, 16.848], [5.481, 4.934, 14.756], [10.084, 6.897, 14.067], [0.311, 3.237, 19.862], [1.011, 3.883, 12.509], [9.298, 3.704, 15.738], [4.99, 0.708, 19.707], [0.891, 10.478, 14.793], [9.092, 7.264, 18.263], [5.695, 4.19, 18.921], [3.994, 1.358, 14.685], [10.443, 0.819, 18.949], [3.294, 9.658, 14.516], [1.247, 8.125, 13.641]]}, "structure_after_r2SCAN": {"cell_angstrom": [10.5, 10.5, 29.0], "elements": "O O O O Si O O Si O Si O Si O O O O O Si Si O O Si Si Si O Si O O O Si O O O Si Si O O O Si O Si O O Si O Si O O Si O O O O O Si O O O O O O Si O Si Si O O O Si O O Si O O Hf O O O O O Hf O Hf Hf O O O Hf Hf O Hf Hf O O Hf Hf O O O O O O O O O Hf O O Hf Hf O O O O O O O Hf O O O Hf Hf Hf O Hf Hf O O O Hf O O O Hf O O O Hf O Hf O Hf O Tb O O O O O Ca Tb O Tb Tb Tb O O Tb Ca O O O", "tags": "1110101011001110101010100111111101010000011100000000000110011100111100011122121222121121222221111111221212212122121121211121112222122112211121221111111111111111111", "positions_angstrom": [[2.541, 5.377, 11.806], [8.145, 8.543, 9.741], [9.578, 2.381, 12.264], [5.884, 2.443, 5.69], [9.701, 1.541, 10.868], [0.564, 1.267, 5.604], [7.072, 1.432, 12.44], [8.22, 1.629, 8.49], [8.641, 6.057, 9.701], [2.929, 5.991, 10.402], [4.979, 0.571, 7.455], [3.121, 4.092, 7.872], [5.916, 7.583, 13.973], [0.367, 9.238, 9.656], [9.766, 7.773, 11.48], [8.508, 2.124, 5.45], [6.31, 9.412, 12.138], [9.2, 8.319, 6.067], [1.611, 8.365, 9.163], [8.0, 7.351, 5.461], [5.775, 0.706, 10.172], [5.835, 0.018, 8.708], [7.05, 8.164, 12.966], [1.862, 1.843, 8.967], [3.276, 1.653, 5.821], [4.319, 8.02, 9.155], [8.486, 2.114, 9.974], [3.225, 4.842, 9.285], [9.66, 5.4, 12.15], [1.666, 10.024, 13.7], [8.801, 1.588, 14.624], [1.675, 6.893, 9.833], [7.012, 6.582, 7.738], [8.797, 6.418, 11.289], [3.934, 6.487, 6.359], [3.072, 9.038, 9.417], [9.583, 1.3, 7.686], [5.411, 6.386, 5.665], [4.66, 1.943, 6.639], [0.157, 7.94, 5.418], [6.974, 6.236, 6.136], [9.348, 10.494, 11.176], [3.023, 1.602, 10.087], [8.182, 2.255, 13.296], [1.915, 0.639, 7.875], [9.534, 1.0, 6.083], [1.792, 3.168, 8.004], [2.84, 7.321, 5.5], [8.152, 7.243, 8.698], [7.395, 0.229, 8.302], [2.162, 9.77, 5.614], [4.149, 7.168, 7.801], [7.429, 4.682, 5.818], [3.195, 5.057, 6.584], [1.643, 8.293, 5.997], [4.483, 0.908, 12.288], [4.277, 6.954, 10.381], [9.048, 9.944, 5.816], [7.467, 2.858, 7.731], [7.374, 6.879, 11.942], [7.673, 3.696, 13.785], [5.968, 0.45, 11.772], [4.41, 3.12, 7.728], [1.981, 0.748, 6.23], [2.964, 1.259, 11.706], [0.567, 1.918, 10.053], [5.609, 8.935, 8.922], [2.539, 2.507, 12.608], [7.337, 3.072, 6.123], [9.196, 7.953, 7.67], [1.437, 8.235, 7.594], [9.514, 9.041, 10.502], [3.357, 3.982, 19.562], [0.048, 9.296, 19.644], [1.88, 1.31, 22.83], [0.128, 7.708, 23.254], [4.175, 6.671, 19.014], [1.884, 10.556, 21.245], [7.157, 9.117, 19.669], [5.381, 10.564, 21.242], [8.879, 1.311, 22.828], [5.381, 8.037, 21.443], [8.721, 2.884, 18.754], [5.38, 1.314, 22.826], [6.11, 5.257, 16.513], [5.483, 2.545, 17.755], [5.38, 2.787, 21.436], [10.064, 0.944, 16.125], [7.132, 9.15, 21.726], [7.131, 5.268, 23.199], [5.38, 6.563, 22.83], [0.132, 3.896, 21.728], [3.632, 5.267, 23.202], [2.592, 1.329, 18.552], [2.236, 5.397, 15.578], [1.45, 2.98, 18.346], [3.734, 9.475, 19.646], [0.68, 9.882, 17.157], [1.957, 10.554, 12.125], [7.528, 1.311, 19.147], [0.13, 5.266, 23.199], [8.881, 8.032, 21.433], [8.822, 4.994, 17.661], [7.134, 7.71, 23.252], [8.481, 6.225, 15.194], [7.131, 3.9, 21.725], [1.88, 8.029, 21.439], [8.417, 10.4, 16.969], [3.629, 9.148, 21.729], [8.758, 10.195, 18.965], [7.131, 10.518, 23.2], [0.129, 10.516, 23.196], [7.336, 4.105, 19.653], [1.881, 2.779, 21.438], [2.119, 8.019, 18.33], [3.542, 6.797, 15.244], [3.628, 7.709, 23.258], [5.449, 8.362, 18.812], [8.882, 2.782, 21.438], [0.665, 6.898, 15.894], [0.265, 6.529, 19.132], [8.775, 6.084, 19.269], [3.63, 3.9, 21.727], [2.307, 6.051, 19.244], [5.633, 0.588, 15.274], [1.836, 9.984, 18.966], [1.88, 6.56, 22.831], [5.38, 5.315, 21.244], [3.63, 2.459, 23.254], [3.632, 10.517, 23.203], [0.302, 7.885, 17.474], [7.129, 2.461, 23.251], [8.878, 10.56, 21.242], [2.041, 4.897, 17.583], [6.63, 1.107, 16.833], [8.881, 5.309, 21.241], [0.13, 2.457, 23.257], [5.832, 8.098, 16.864], [7.328, 6.763, 16.687], [6.814, 6.615, 18.827], [8.88, 6.562, 22.825], [8.276, 2.533, 16.868], [0.131, 9.145, 21.725], [1.883, 5.308, 21.246], [4.56, 8.791, 15.158], [3.519, 4.038, 14.998], [0.627, 4.785, 14.395], [8.385, 8.603, 13.705], [5.494, 10.327, 17.979], [0.545, 2.736, 16.586], [5.277, 5.362, 14.394], [10.076, 7.175, 13.845], [0.056, 3.8, 19.56], [0.973, 4.033, 12.426], [9.118, 4.158, 15.486], [4.746, 1.28, 19.354], [0.634, 10.974, 14.538], [8.83, 7.802, 17.928], [5.425, 4.744, 18.567], [3.882, 1.856, 14.531], [10.18, 1.362, 18.65], [3.065, 10.223, 14.509], [1.192, 8.522, 13.593]]}, "notes_on_the_results": {"known_limit": "Where our DFT code holds a lanthanide's 4f shell in the core, it uses pslibrary's PAW files with an added f projector. That projector was set by agreement with VASP, so a repeat in VASP isn't wholly independent. "}, "run_times": ["melt and quench of 2 cells with the learned potential PET-MAD, 64 runs (163 atoms): 2,043 to 5,479 s each on 4 vCPUs (AMD EPYC, Intel Xeon).", "r²SCAN relaxation in our DFT code, 127 runs (163 atoms): 131 to 1,026 s each on 16 vCPUs (AMD EPYC, Intel Xeon).", "HSE06 single point in our DFT code, 4 runs (163 atoms): 568 to 912 s each on 16 vCPUs (AMD EPYC, Intel Xeon)."]}